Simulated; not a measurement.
{"formula": "Na2Mo3Te3O16", "space_group": "C2", "property": "Bader charges", "method": {"name": "r²SCAN, with Bader's analysis of the density", "program": "our DFT code", "known_error": "In our tests on over 100 crystals, our DFT code's and VASP's mean charges of an element differed by 0.01 e in the median, and by about 0.3 e at most, in perchlorates, where our DFT code's match a calculation with all the electrons."}, "notes": ["Sites are numbered by element in the order of the structure's list, and are given only where an element's atoms differ by 0.05 e or more.", "A Bader charge is not an oxidation state: in a salt it's usually smaller, and in an alloy it also counts how the atoms share the space.", "Our own script averages the atoms' charges, and gives any maximum of the density on a bond between two like atoms of a non-metal or metalloid to those atoms.", "The values leave out spin–orbit coupling.", "The remaining notes are on the crystal's structure and ground state.", "The gap in r²SCAN is typically 20 to 30% too narrow, by our tests."], "structure": {"cell": {"a": 10.382, "b": 11.29, "c": 7.301, "beta": 127.9}, "sites": [["Na", "2a", 0, 0, 0], ["Na", "2b", 0, 0.3991, 0.5], ["Mo", "2a", 0, 0.4961, 0], ["Mo", "4c", 0.227, 0.6572, 0.4795], ["Te", "2b", 0, 0.9078, 0.5], ["Te", "4c", 0.2194, 0.7454, 1.0005], ["O", "4c", 0.0274, 0.6504, 0.8388], ["O", "4c", 0.0529, 0.4028, 0.8673], ["O", "4c", 0.0629, 0.1595, 0.3244], ["O", "4c", 0.0977, 0.8863, 0.8427], ["O", "4c", 0.1622, 0.794, 0.5693], ["O", "4c", 0.1871, 0.5541, 0.6126], ["O", "4c", 0.2153, 0.5432, 0.2643], ["O", "4c", 0.2416, 0.7848, 0.2656]], "relaxed_in": "r²SCAN", "starting_structure": "a measured one from the Crystallography Open Database"}, "values": {"mean_charges_e": {"Na": 0.91, "Mo": 2.81, "Te": 2.47, "O": -1.1}, "charges_of_unlike_sites_e": {"Te1": 2.54, "Te2": 2.43, "O1": -1.26, "O2": -0.95, "O3": -0.93, "O4": -1.24, "O5": -1.19, "O6": -0.92, "O7": -1.1, "O8": -1.23}, "mean_basin_volumes_Å3": {"Na": 9.1, "Mo": 9.0, "Te": 17.2, "O": 15.0}}, "ground_state": {"method": "r²SCAN", "program": "our DFT code", "energy_above_hull_meV_per_atom": 9, "magnetic_order": "none"}, "run_times": {"this_property": ["Our DFT code, r²SCAN single point with Bader charges (24 atoms, 5×5×5 k-mesh): 21 s on 16 vCPUs (AMD EPYC)."]}}